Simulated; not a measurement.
{"formula": "C20H17F5N2O2", "space_group": "P1", "property": "band gap under pressure", "method": {"name": "r²SCAN+rVV10, from cells of slightly less and more volume with the shape and atoms relaxed, at 0 K", "program": "dft", "known_error": "In our tests of r²SCAN on nine mostly stiff crystals without moments, the gap's dE/d ln V was on average 1.0 eV from the measured one and its dE/dP 7 meV per GPa, though a soft crystal's error per GPa can be many times that."}, "notes": ["Its molecules, chains or layers are only weakly bound to one another, so the modulus, and any slope per GPa, is rough.", "The remaining notes are on the crystal's structure and ground state.", "In a crystal of molecules, the gap in r²SCAN+rVV10 was typically 35 to 45% narrower than by G₀W₀ in our tests."], "caution": "Some of these results are doubtful; see the notes after them.", "values": {"gap_slope_with_pressure_meV_per_GPa": -31.9, "gap_slope_with_log_volume_eV": 0.34, "least_direct_gap_slope_with_log_volume_eV": 0.38, "hydrostatic_bulk_modulus_GPa": 10.7}, "structure": {"cell": {"a": 5.772, "b": 6.657, "c": 11.336, "alpha": 101.12, "beta": 88.68, "gamma": 92.41}, "sites": [["C", "1a", 0, 0, 0], ["C", "1a", -0.0228, 0.9258, 0.558], ["C", "1a", -0.0375, 0.213, 0.3251], ["C", "1a", 0.0273, 0.521, 0.733], ["C", "1a", 0.0449, 0.9149, 0.4241], ["C", "1a", 0.4943, 0.1184, 0.8187], ["C", "1a", 0.5358, 0.5054, 0.5225], ["C", "1a", 0.5758, 0.8218, 0.9184], ["C", "1a", 0.577, 0.1046, 0.6865], ["C", "1a", 0.5449, 0.0433, 0.2387], ["C", "1a", 0.6451, 0.0115, 0.8914], ["C", "1a", 0.6221, 0.2286, 0.211], ["C", "1a", 0.7149, 0.7231, 0.9864], ["C", "1a", 0.6791, -0.0548, 0.3084], ["C", "1a", 0.7479, 0.8167, 0.5726], ["C", "1a", 0.8107, 0.2107, 0.6768], ["C", "1a", 0.8592, 0.0994, 0.9336], ["C", "1a", 0.8353, 0.3121, 0.2529], ["C", "1a", 0.9283, 0.8113, 0.0268], ["C", "1a", 0.8916, 0.0263, 0.3548], ["H", "1a", 0.0374, 0.7344, 0.0792], ["H", "1a", -0.0089, 0.6767, 0.7773], ["H", "1a", 0.049, 0.7542, 0.3801], ["H", "1a", 0.085, 0.5145, 0.6403], ["H", "1a", 0.113, 0.8433, 0.5929], ["H", "1a", 0.1652, 0.0707, 0.0317], ["H", "1a", 0.1598, 0.4581, 0.7814], ["H", "1a", 0.2207, 0.981, 0.4232], ["H", "1a", 0.3182, 0.0511, 0.8151], ["H", "1a", 0.4055, 0.5701, 0.4743], ["H", "1a", 0.4098, 0.7523, 0.8866], ["H", "1a", 0.4484, 0.1864, 0.646], ["H", "1a", 0.478, 0.5113, 0.6151], ["H", "1a", 0.4855, 0.2807, 0.8598], ["H", "1a", 0.5695, 0.3492, 0.4781], ["H", "1a", 0.6569, 0.577, 1.0078], ["H", "1a", 0.9144, 0.2486, 0.9154], ["O", "1a", 0.7518, 0.6181, 0.5198], ["O", "1a", 0.8125, 0.406, 0.7362], ["N", "1a", -0.0096, 0.1361, 0.6214], ["N", "1a", 0.5667, 0.8926, 0.6255], ["F", "1a", -0.0799, 0.4836, 0.2209], ["F", "1a", 0.1674, 0.3009, 0.3626], ["F", "1a", 0.3435, -0.0432, 0.1964], ["F", "1a", 0.4947, 0.3229, 0.1435], ["F", "1a", 0.5976, 0.7624, 0.3266]], "relaxed_in": "r²SCAN+rVV10", "starting_structure": "a measured one from the Crystallography Open Database"}, "ground_state": {"method": "r²SCAN+rVV10", "program": "dft", "energy_above_hull_meV_per_atom": 336, "band_gap_eV": 4.16, "magnetic_order": "none"}, "notes_on_the_results": {"notes": ["With 2% less and more volume (steps of 0.02 in ln V), and the shape and atoms relaxed, the pressure changes by +0.24 and −0.19 GPa, which is a bulk modulus of 10.7 GPa. Each 1% of volume changes a by 0.31%, b by 0.62% and c by 0.05%, and the angles too.", "The r²SCAN+rVV10 gap changes by −7 meV when squeezed and by +6 meV when stretched, so dE/d ln V is 0.34 eV and dE/dP is −31.9 meV per GPa.", "The least direct gap changes by −8 meV when squeezed and by +8 meV when stretched, so its dE/d ln V is 0.38 eV and its dE/dP is −35.8 meV per GPa.", "A slope of under 1 eV in the volume is within the method's error, so even its sign is unsure.", "The remaining notes are on the crystal's structure and ground state.", "The crystal's relaxation moved far from the starting structure.", "Its volume ends 12% smaller and its cell's b ends 11% shorter than in the measured structure from which it began. The calculation leaves out thermal and zero-point expansion."]}, "run_times": {"this_property": ["r²SCAN+rVV10 relaxation in a fixed cell, 11 runs (46 atoms, 100 k-points): from 60 s (5 steps) to 5.4 min (9 steps) on 16 vCPUs, summing to 30 min.", "r²SCAN+rVV10 single point with band energies, 3 runs (46 atoms, 24 k-points): from 27 s to 34 s (both of those: bands at 41 k-points) on 16 vCPUs (Intel Xeon), summing to 90 s.", "Together these used 8.5 vCPU-hours."]}}